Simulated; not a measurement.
{"formula": "Cs2Yb2BiAs", "space_group": "P4mm", "property": "electric field gradients and quadrupole couplings", "method": {"name": "r²SCAN+rVV10", "program": "dft", "known_error": "In our tests on 74 crystals, 83 quadrupole couplings of various elements lay typically 10% from the measured ones, and within 25% four times in five, though small ones can be far off."}, "notes": ["The gradients are for atoms at rest. Vzz is the tensor's principal value of largest size. A coupling is the size of eQVzz/h, for the isotope's tabulated quadrupole moment Q (Stone, IAEA, INDC(NDS)-0833, 2021, and for Bi arXiv:2503.19488). A site's number counts its element's sites in the structure's order. The gradients are calculated with harder PAW data than usual, which can change the gradients at elements other than Bi by about a tenth.", "Spin–orbit coupling is left out, which can move the gradients at and beside Yb and Bi. In our tests it moved some heavy elements' by next to nothing, and Bi's in Bi₂Se₃ by over half.", "The remaining notes are on the crystal's structure and ground state.", "r²SCAN binds trivalent Yb too weakly, by about 0.6 eV for each Yb atom beyond its usual error, and divalent YbCl₂ by 0.4, in our tests against measurement.", "r²SCAN puts ytterbium's filled 4f states too high, so the real gap may be much wider than r²SCAN's.", "With spin–orbit coupling a gap in r²SCAN+rVV10 is usually too narrow, so it needn't be nearer the real one than the gap without."], "structure": {"cell": {"a": 5.222, "c": 8.666}, "sites": [["Cs", "1a", 0, 0, 0], ["Cs", "1b", 0.5, 0.5, 0.2586], ["Yb", "2c", 0.5, 0, 0.6509], ["Bi", "1a", 0, 0, 0.4421], ["As", "1b", 0.5, 0.5, 0.8087]], "relaxed_in": "r²SCAN+rVV10", "starting_structure": "a calculated one from the Open Quantum Materials Database"}, "values": {"sites": {"Cs1": {"Vzz_1e21_V_per_m2": -1.21, "asymmetry": 0.0, "isotope": "133Cs", "quadrupole_coupling_size_MHz": 0.1, "highest_NQR_line_MHz": 0.022}, "Cs2": {"Vzz_1e21_V_per_m2": -0.74, "asymmetry": 0.0, "isotope": "133Cs", "quadrupole_coupling_size_MHz": 0.061, "highest_NQR_line_MHz": 0.013}, "Yb": {"Vzz_1e21_V_per_m2": null}, "Bi": {"Vzz_1e21_V_per_m2": 16.1, "asymmetry": 0.0, "Vzz_axis": "along c", "isotope": "209Bi", "quadrupole_coupling_size_MHz": 164, "highest_NQR_line_MHz": 27.4}, "As": {"Vzz_1e21_V_per_m2": 2.36, "asymmetry": 0.0, "isotope": "75As", "quadrupole_coupling_size_MHz": 17.8, "highest_NQR_line_MHz": 8.89}}}, "ground_state": {"method": "r²SCAN+rVV10", "program": "dft", "energy_above_hull_meV_per_atom": 69, "magnetic_order": "none"}, "notes_on_the_results": {"notes": ["In 10²¹ V/m², Vzz comes out as −12.8 (asymmetry 0.65) at Yb. That isn't given as a value, since the f shell may be partly filled, and this calculation can't be relied on for which of its orbitals are filled.", "By Löwdin's projections, Bi's p orbital along the axis of Vzz holds 1.24 electrons, and the two across it 1.31 each on average. These counts move charge from anions to cations, so they compare only between sites with like neighbours, and to about 0.03 electron. In our tests an imbalance of under 0.2 electron followed the gradient poorly.", "The remaining notes are on the crystal's structure and ground state.", "Spin–orbit coupling takes the ground state's density of states at the Fermi level from 0.00 to 10.88 per eV per atom."]}, "run_times": {"this_property": ["r²SCAN+rVV10 single point with electric field gradients (6 atoms, 150 k-points, 800 eV cutoff): 1.9 min on 4 vCPUs (Intel Xeon).", "r²SCAN+rVV10 single point (6 atoms, 150 k-points): 33 s on 4 vCPUs (Intel Xeon).", "Together these used 9.7 vCPU-minutes."]}}